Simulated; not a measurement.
{"formula": "Mo2.5V2.5Si3", "space_group": "I4/mcm", "property": "random alloy", "of": {"alloy": "(Mo1-xVx)5Si3", "x": 0.5}, "method": {"name": "r²SCAN on a special quasirandom cell of 64 atoms, at 0 K and without the entropy of mixing", "program": "The DFT code, and icet 4.0 for the arrangement", "known_error": "We have no test on such alloys, and in our tests on eight alloys of two metals, the mixing energy missed the measured or fitted one by 17 meV per atom on average, and by 48 in Cu–Au."}, "notes": ["Neither end member was found to have moments, and the cell was calculated without spin.", "In so small a cell the nearest of the shared sites are filled in an ordered way, and not at random.", "Mo is spread evenly over 2 kinds of site, though real atoms may prefer one.", "The formation energy is relative to bcc Mo, bcc V and diamond Si."], "values": {"mixing_energy_meV_per_atom": -20.9, "interaction_parameter_eV_per_shared_site": -0.134, "formation_energy_eV_per_atom": -0.531, "density_g_per_cm3": 6.92, "volume_Å3_per_atom": 13.54, "volume_above_vegards_law_percent": 0.2}, "structure": {"cell": {"a": 9.501, "c": 4.801}, "sites": [[{"Mo": 0.5, "V": 0.5}, "4b", 0, 0.5, 0.25], [{"Mo": 0.5, "V": 0.5}, "16k", 0.0757, 0.2246, 0], ["Si", "4a", 0, 0, 0.25], ["Si", "8h", 0.1668, 0.6668, 0]], "relaxed_in": "r²SCAN", "starting_structure": "one between the relaxed Mo5Si3 and V5Si3, both begun in the structure of Mo5Si3, which is a measured one from the Crystallography Open Database"}, "ground_state": {"method": "r²SCAN", "program": "dft", "energy_above_hull_meV_per_atom": 0}, "notes_on_the_results": {"notes": ["Among measured and predicted phases the hull is of VMo4Si3 (I4/mcm) and V5Si3 (I4/mcm), and lies 21 meV per atom below the end members in this structure, from which the mixing energy is taken.", "The mixing energy takes the end members on the cell's own k-points, and would be −20.8 meV per atom with them on their usual meshes. In our tests on small cells of metals, the k-points left errors of up to 4 meV per atom in the mixing energy.", "The structure is the supercell's average, in Mo5Si3's symmetry, and the atoms lie up to 0.08 Å from its sites. A learned potential took the relaxation's first steps, and DFT finished it.", "Another structure of this formula, one from Alexandria in space group Amm2, lies 1 meV per atom below the crystal, which counts as a tie, and has nearly the same volume."]}, "run_times": {"this_property": ["The learned potential PET-MAD, first guess at the structure, which DFT may not use (16 atoms): 11 s on 4 vCPUs (AMD EPYC).", "r²SCAN single point, 8 runs: from 7 s (16 atoms, 160 k-points, light settings) to 32 s (32 atoms, 80 k-points, spin-polarised, light settings) on 4 vCPUs, summing to 2.6 min.", "r²SCAN single point, 3 runs (spin-polarised, light settings): from 5 s (16 atoms, 160 k-points) to 11 s (32 atoms, 80 k-points) on 16 vCPUs (AMD EPYC), summing to 24 s.", "r²SCAN relaxation, 2 runs (16 atoms): 15 s (160 k-points, 5 steps) and 19 s (375 k-points, 4 steps) on 4 vCPUs (AMD EPYC 9R45).", "r²SCAN single point with band energies (16 atoms, 192 k-points, bands at 129 k-points): 23 s on 4 vCPUs (AMD EPYC 9R45).", "The learned potential PET-OMat, first guess at the structure, which DFT may not use (16 atoms): 10 s on 4 vCPUs (Intel Xeon).", "r²SCAN single point, 6 runs (16 atoms): from 9 s (160 k-points, light settings) to 30 s (160 k-points, spin-polarised, light settings) on 4 vCPUs (Intel Xeon), summing to 1.9 min.", "r²SCAN single point, 13 runs: from 5 s (16 atoms, 160 k-points, spin-polarised, light settings) to 4.9 min (64 atoms, 120 k-points) on 16 vCPUs, summing to 8.3 min.", "r²SCAN relaxation, 2 runs: 7 s (16 atoms, 180 k-points, 6 steps) and 3.9 min (64 atoms, 48 k-points, 5 steps) on 16 vCPUs.", "r²SCAN single point with band energies (16 atoms, 320 k-points, bands at 129 k-points): 15 s on 16 vCPUs (Intel Xeon).", "The learned potential PET-MAD, relaxations of the shaken end members, with the choice of their supercell (64 atoms): 23 s on 4 vCPUs (Intel Xeon).", "icet and the learned potential PET-MAD, search for a special quasirandom structure, and its relaxation to start DFT from (64 atoms): 26 s on 4 vCPUs (Intel Xeon).", "Together these used 3.9 vCPU-hours.", "Its runs, timed or not, include those on its pure end members."]}}